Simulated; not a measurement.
{"formula": "MgAlCrO4", "space_group": "Imma", "property": "band gap", "method": {"name": "HSE06, without phonons or spin–orbit coupling", "program": "dft", "known_error": "In our tests on 44 magnetic insulators of 3d metals, HSE06 missed the measured gap, mostly an edge of absorption, by 0.7 eV on average, and was usually too wide."}, "notes": ["Whether the gap is direct is judged in the zone of the magnetic cell, which is twice as large as the crystal's primitive cell and folds its bands.", "Excitations within a partly filled d shell can absorb light far below this gap.", "The remaining notes are on the crystal's structure and ground state.", "r²SCAN+U can choose the wrong magnetic order, or give one to a crystal that really has none."], "values": {"band_gap_eV": 5.19, "gap_type": "indirect", "least_direct_gap_eV": 5.25, "sizes_of_the_largest_moments_within_atomic_spheres_μB": {"Cr": 2.46}}, "structure": {"cell": {"a": 5.765, "b": 5.825, "c": 8.265}, "sites": [["Mg", "4e", 0, 0.25, 0.6254], ["Al", "4c", 0.25, 0.25, 0.25], ["Cr", "4a", 0, 0, 0], ["O", "8h", 0, 0.0296, 0.2412], ["O", "8i", 0.2331, 0.25, 0.0198]], "relaxed_in": "r²SCAN+U (U = 1 eV on Cr)", "starting_structure": "a calculated one, made by putting other elements into a structure from the Materials Project or the Crystallography Open Database and relaxing it with the learned potential PET-OMat"}, "ground_state": {"method": "r²SCAN+U", "program": "dft", "energy_above_hull_meV_per_atom": 2, "band_gap_eV": 3.66, "magnetic_order": "antiferromagnetic"}, "run_times": {"this_property": ["HSE06 single point with band energies (28 atoms, 24 k-points, bands at 4 k-points, spin-polarised): 44 s on 16 vCPUs (AMD EPYC)."]}}